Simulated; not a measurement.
{"subject": "Diffusion of one Ru adatom on one layer of pseudomorphic Pd on Cu(111)", "series": ["Adatoms on one layer of pseudomorphic Pd on Cu(111), in which the adatom changes", "Ru adatoms on Cu(111), with a pseudomorphic cap beneath them, in which the cap changes"], "substrate": "The cell has Cu₄₈Pd₁₆ and one adatom, in 10.07 × 10.07 Å at 60°, and is 21.7 Å high. It was cut from the fcc crystal (a = 3.561 Å in r²SCAN+rVV10), with close-packed rows along x, and its lowest 32 atoms are held. The added element's arrangement is a chosen model, begun on the sites that continue the metal's own stacking, and wasn't compared with others, such as mixed, clustered or misfitted ones. The clean slab was relaxed in each semilocal method, also from one random shake, which found nothing lower by over 0.02 eV. No other reconstruction was tried, whatever the real face does.", "method": {"r²SCAN+rVV10": "Plane-wave PAW in the DFT code, with a cutoff of 450 eV (the middle of a smooth one), 3 × 3 k-points centred on Γ, Gaussian smearing of 0.15 eV extrapolated to zero, and a dipole correction. Spin is collinear, with a free moment. Each site and saddle is converged to 0.03 eV/Å on DFT's own forces, and each saddle's DFT curvature along its path is negative or nearly zero, unless a doubt says otherwise. Forces had an SCF tolerance of 1e-6 eV an atom, which is looser than the default. Each energy had the default, and the program's search for lower electronic states.", "PBEsol": "Converged in the same way at its own lattice constant (+0.1%), with a cutoff of 420 eV. r²SCAN+rVV10's points didn't give its barriers, so it had a search of its own, from those paths.", "RPBE": "Converged in the same way at its own lattice constant (+3.2%), with a cutoff of 420 eV. r²SCAN+rVV10's points didn't give its barriers, so it had a search of its own, from those paths.", "search": "The learned potential PET-MAD-S v1.6.0 and then PET-OMat-S v1.0.0, corrected to this case's 124 r²SCAN+rVV10 points, proposed the structures. From 6 unlike places it found 7 sites and traced 16 paths between sites, and 15 exchanges with one surface atom, of which DFT followed the lowest if it came within about 0.6 eV of the hops. Every energy here is DFT's, but which sites a saddle joins, and the stability of each point in other directions, rest on that corrected potential.", "left_out": "The energies have no zero-point or thermal part, and no spin–orbit coupling. The cell is neutral, and the surface has no defects but those named."}, "known_errors": ["No measurement on a strained, capped, alloyed or partly covered metal was compared. Against 87 measured barriers on flat faces, mostly of metals, r²SCAN+rVV10's median error is 26% (0.08 eV), more often too high than too low, which misses our mark of 20%. Between cases that share an adatom or a substrate and differ by over 0.1 eV, it has the right order in 169 of 186 pairs, with a mean error of 47% of the mean difference. The measurements have errors too, and those of different laboratories sometimes differ severalfold. On the 67 that all three have, the median errors are 25% in r²SCAN+rVV10, 26% in PBEsol and 19% in RPBE.", "Against 26 measured adsorption energies of metal atoms, nearly all on metals, r²SCAN+rVV10's median error is 26% (0.53 eV; always guessing the measured median gives 15%), and it binds too strongly in 21. That misses our mark of 10%.", "A harder search from other starts, begun on another potential, was made for 24 random cases of this sort. It changed none of 31 barriers by over 0.03 eV, and 2 more had a value in only one of the searches. Rearranged structures are only met by chance, and it met one over 0.1 eV below the usual search's lowest in 1 of those cases. In one its lowest site was 1.6 eV (20%) higher.", "In 15 random cases on flat metals, two more layers with a finer k-mesh and more vacuum changed barriers by a mean of 0.01 eV (2% of their mean size) and at most 0.03 eV, and adsorption energies by a mean of 0.04 eV (1% or less of their mean size) and at most 0.14 eV. In 1 case the larger cell gave no barrier. In one more the two cells' lowest sites were unlike structures, 2.8 eV apart.", "In 11 random cases on flat metals, a wider cell changed barriers by a mean of 0.01 eV (3% of their mean size) and at most 0.07 eV, and adsorption energies by a mean of 0.04 eV (1% of their mean size) and at most 0.11 eV. In one more the two cells' lowest sites were unlike structures, 1.1 eV apart."], "meanings": "An adsorption energy is from the clean slab and the free atom, and is negative where the atom binds. A barrier for hopping is the highest saddle on the lowest route that was found from the adatom's lowest site to a copy of it, less that site's energy. A structure counts as rearranged, and not as a site, if an atom of the slab has left its place, or if the adatom lies over 2 Å below where it would touch the slab from above (by covalent radii). In an exchange the adatom takes a surface atom's place, and that atom becomes the adatom. Its barrier also counts from the lowest site.", "doubts": ["Some of these results are doubtful; see the notes after them."], "energies_eV": {"barrier for hopping, in the easiest direction": {"r²SCAN+rVV10": 0.23, "PBEsol": 0.266, "RPBE": 0.228}, "barrier for exchange with a surface atom": {"r²SCAN+rVV10": 0.508, "PBEsol": 0.835, "RPBE": 0.627}, "adsorption energy": {"r²SCAN+rVV10": -3.833, "PBEsol": -4.198, "RPBE": -2.832}, "adsorption energy in the rearranged structure": {"r²SCAN+rVV10": -4.741}}, "agreement_between_methods": ["The barrier for hopping spans 0.038 eV among these 3 methods, or 16% of their mean size.", "The adsorption energy spans 1.366 eV among these 3 methods, or 38% of their mean size.", "Of the easiest hop and exchange, the easiest hop is lower in r²SCAN+rVV10, PBEsol and RPBE.", "They agree on the sign of each energy that more than one of them gives."], "routes_in_r²SCAN+rVV10": {"barrier for hopping, in the easiest direction": "Routes of this height span the whole plane. On the corrected potential one of them has 4 moves, of 0.3, 1.1, 1.1 and 0.3 Å, and advances by (-1.3, 2.2) Å. At its highest saddle it is mostly the surface's atoms that move.", "barrier for exchange with a surface atom": "On the corrected potential the Pd atom that is pushed out ends 0.2 Å from where the adatom was."}, "sites_and_saddles_in_r²SCAN+rVV10": {"lowest site": {"nearest_neighbours_A": "1 Pd at 2.48, 3 Pd at 2.62", "height_over_the_clean_slab's_outermost_atom_A": 2.1, "most_displaced_atom_of_the_slab": "Pd, by 1.08 Å, with its neighbours 1 Ru at 2.62, 2 Pd at 2.65, 1 Pd at 2.75, 1 Pd at 2.76, 1 Pd at 2.77, 1 Pd at 2.81 Å", "adatom's_Bader_charge_e": 0.38, "adatom's_Hirshfeld_moment_muB": 2.9, "cell's_moment_muB": 3.96, "change_in_the_work_function_eV": -0.45, "atoms_around_the_adatom_A": "Ru 0.00 0.00 0.00; Pd 0.00 0.00 -2.48; Pd 1.20 -2.09 -1.03; Pd 1.21 2.08 -1.03; Pd -2.41 0.01 -1.03; Pd 2.47 -0.01 -2.07; Pd -1.25 -2.13 -2.07; Pd -1.23 2.14 -2.07"}, "saddle of the hop": {"energy_over_the_lowest_site_eV": 0.23, "nearest_neighbours_A": "2 Pd at 2.52, 1 Pd at 2.53, 1 Pd at 2.67", "height_over_the_clean_slab's_outermost_atom_A": 2.17, "most_displaced_atom_of_the_slab": "Pd, by 0.96 Å, with its neighbours 1 Ru at 2.52, 1 Pd at 2.65, 1 Pd at 2.66, 2 Pd at 2.67, 1 Pd at 2.68, 1 Pd at 2.77 Å", "adatom's_Bader_charge_e": 0.36, "adatom's_Hirshfeld_moment_muB": 2.97, "cell's_moment_muB": 3.63, "change_in_the_work_function_eV": -0.54, "adatom's_rough_share_of_the_motion_along_the_path": 0.11, "atoms_around_the_adatom_A": "Ru 0.00 0.00 0.00; Pd -0.36 -2.18 -1.20; Pd -0.37 2.18 -1.21; Pd 0.88 0.00 -2.37; Pd -1.61 0.00 -2.13; Pd 3.36 0.00 -1.55; Pd 2.09 2.17 -2.17; Pd 2.11 -2.16 -2.17"}, "saddle of the exchange": {"energy_over_the_lowest_site_eV": 0.508, "nearest_neighbours_A": "1 Pd at 2.41, 1 Pd at 2.49, 1 Pd at 2.51, 1 Pd at 2.54, 1 Pd at 2.82", "height_over_the_clean_slab's_outermost_atom_A": 2.16, "most_displaced_atom_of_the_slab": "Pd, by 2.44 Å, with its neighbours 1 Ru at 2.41, 1 Pd at 2.62, 1 Pd at 2.63 Å", "adatom's_Bader_charge_e": 0.38, "adatom's_Hirshfeld_moment_muB": 2.88, "cell's_moment_muB": 4.38, "change_in_the_work_function_eV": -0.59, "adatom's_rough_share_of_the_motion_along_the_path": 0.45, "atoms_around_the_adatom_A": "Ru 0.00 0.00 0.00; Pd 1.68 1.73 -0.07; Pd -2.26 0.84 -0.60; Pd -0.42 -0.99 -2.26; Pd 1.93 -1.28 -1.04; Pd -0.38 1.74 -2.18; Pd 2.91 0.86 -2.22; Pd -3.03 -1.12 -2.15; Pd 0.77 -3.38 -2.20"}, "end of the exchange": {"nearest_neighbours_A": "4 Pd at 2.46, 3 Cu at 2.47, 3 Pd at 2.70", "height_over_the_clean_slab's_outermost_atom_A": -0.24, "most_displaced_atom_of_the_slab": "Pd, by 2.22 Å, with its neighbours 1 Ru at 2.46, 3 Pd at 2.73 Å", "place": "in the place of the atom that it pushed out", "adatom's_Bader_charge_e": 0.21, "adatom's_Hirshfeld_moment_muB": 0.0, "change_in_the_work_function_eV": -0.22, "atoms_around_the_adatom_A": "Ru 0.00 0.00 0.00; Pd 0.00 0.00 2.46; Pd 1.22 2.13 0.21; Pd -2.45 -0.01 0.22; Pd 1.24 -2.12 0.21; Cu -1.27 -0.75 -1.98; Cu 1.29 -0.73 -1.98; Cu -0.01 1.48 -1.98; Pd 2.42 0.01 1.20; Pd -1.22 2.09 1.19; Pd -1.20 -2.10 1.20; Cu -2.50 1.46 -1.92; Cu 2.52 1.43 -1.92; Cu -0.02 -2.90 -1.93"}, "other site 1": {"energy_over_the_lowest_site_eV": 0.096, "nearest_neighbours_A": "1 Pd at 2.51, 1 Pd at 2.52, 2 Pd at 2.59", "height_over_the_clean_slab's_outermost_atom_A": 2.22, "most_displaced_atom_of_the_slab": "Pd, by 0.98 Å, with its neighbours 1 Ru at 2.51, 2 Pd at 2.66, 2 Pd at 2.67, 2 Pd at 2.71 Å", "adatom's_Bader_charge_e": 0.36, "adatom's_Hirshfeld_moment_muB": 2.97, "cell's_moment_muB": 3.41, "change_in_the_work_function_eV": -0.59, "atoms_around_the_adatom_A": "Ru 0.00 0.00 0.00; Pd 1.89 1.09 -1.24; Pd -1.89 -1.09 -1.26; Pd 0.62 -1.06 -2.27; Pd -0.61 1.07 -2.27; Pd 3.13 -1.05 -2.22; Pd -0.65 -3.23 -2.23; Pd 0.65 3.24 -2.22; Pd -3.13 1.05 -2.23"}, "other site 2": {"energy_over_the_lowest_site_eV": 0.207, "nearest_neighbours_A": "1 Pd at 2.48, 2 Pd at 2.65, 2 Pd at 2.70", "height_over_the_clean_slab's_outermost_atom_A": 2.02, "most_displaced_atom_of_the_slab": "Pd, by 1.11 Å, with its neighbours 1 Pd at 2.62, 1 Pd at 2.64, 1 Ru at 2.70, 1 Pd at 2.73, 1 Pd at 2.74, 1 Pd at 2.80, 1 Pd at 2.81 Å", "adatom's_Bader_charge_e": 0.37, "adatom's_Hirshfeld_moment_muB": 2.94, "cell's_moment_muB": 3.56, "change_in_the_work_function_eV": -0.48, "atoms_around_the_adatom_A": "Ru 0.00 0.00 0.00; Pd 0.69 -0.40 -2.35; Pd -1.80 -0.44 -1.89; Pd -0.52 1.78 -1.90; Pd 1.90 1.68 -0.91; Pd -0.51 -2.49 -0.91; Pd 1.91 -2.56 -1.99; Pd 3.17 -0.37 -1.99; Pd -3.10 1.79 -2.04"}, "other site 3": {"energy_over_the_lowest_site_eV": 0.204, "nearest_neighbours_A": "1 Pd at 2.47, 2 Pd at 2.62, 2 Pd at 2.73", "height_over_the_clean_slab's_outermost_atom_A": 2.14, "most_displaced_atom_of_the_slab": "Pd, by 1.19 Å, with its neighbours 1 Pd at 2.59, 1 Pd at 2.62, 1 Ru at 2.62, 1 Pd at 2.64, 1 Pd at 2.65, 1 Pd at 2.67, 1 Pd at 2.74 Å", "adatom's_Bader_charge_e": 0.36, "adatom's_Hirshfeld_moment_muB": 2.91, "cell's_moment_muB": 3.91, "change_in_the_work_function_eV": -0.32, "atoms_around_the_adatom_A": "Ru 0.00 0.00 0.00; Pd 0.15 0.09 -2.46; Pd 1.13 2.16 -0.96; Pd 2.44 -0.10 -0.96; Pd -1.45 2.00 -1.15; Pd 1.01 -2.26 -1.15; Pd -2.58 -0.06 -2.17; Pd -1.34 -2.21 -2.17"}, "rearranged structure": {"energy_over_the_lowest_site_eV": -0.908, "nearest_neighbours_A": "1 Pd at 2.45, 1 Pd at 2.48, 1 Pd at 2.49, 1 Pd at 2.50, 1 Cu at 2.51, 1 Cu at 2.53, 1 Pd at 2.54, 1 Cu at 2.56, 2 Pd at 2.68", "height_over_the_clean_slab's_outermost_atom_A": -0.12, "most_displaced_atom_of_the_slab": "Pd, by 2.74 Å, with its neighbours 1 Ru at 2.54, 1 Pd at 2.59, 1 Pd at 2.60, 1 Pd at 2.73 Å", "adatom's_Bader_charge_e": 0.2, "adatom's_Hirshfeld_moment_muB": 0.0, "change_in_the_work_function_eV": -0.3, "atoms_around_the_adatom_A": "Ru 0.00 0.00 0.00; Pd -2.45 0.00 0.10; Pd 1.23 -2.16 0.12; Pd 1.22 2.17 0.10; Pd 2.50 0.00 0.12; Cu -1.23 -0.73 -2.06; Cu -0.01 1.47 -2.07; Pd -0.92 0.01 2.36; Cu 1.28 -0.73 -2.09; Pd -1.23 -2.17 0.98; Pd -1.23 2.17 0.98; Cu -2.48 1.47 -2.05; Cu 0.00 -2.89 -2.04; Cu 2.53 1.46 -2.07"}}, "in_the_other_searches": {"PBEsol": {"lowest site": {"nearest_neighbours_A": "1 Pd at 2.51, 3 Pd at 2.52", "size_of_the_adatom's_moment_muB": 2.37}, "saddle of the easiest hop": {"nearest_neighbours_A": "1 Pd at 2.44, 1 Pd at 2.57, 1 Pd at 2.58, 1 Pd at 2.65", "size_of_the_adatom's_moment_muB": 2.45}}, "RPBE": {"lowest site": {"nearest_neighbours_A": "2 Pd at 2.58, 2 Pd at 2.59", "size_of_the_adatom's_moment_muB": 2.71}, "saddle of the easiest hop": {"place": "an fcc hollow (above no atom of the second layer)", "nearest_neighbours_A": "2 Pd at 2.55, 1 Pd at 2.57", "size_of_the_adatom's_moment_muB": 2.81}}}, "clean_surface": {"work_function_eV": {"r²SCAN+rVV10": 5.15, "PBEsol": 5.27, "RPBE": 4.93}, "top_layer's_d_band_centre_from_the_Fermi_level_eV": {"r²SCAN+rVV10": {"Pd": -2.6}}}, "free_atom": {"moment_muB": {"r²SCAN+rVV10": 4.0, "PBEsol": 4.0, "RPBE": 4.0}}, "notes_on_the_results": {"doubts": ["r²SCAN+rVV10 converged on a lower minimum than the one given, which the search's last paths don't include, so it may have missed a lower site.", "PBEsol converged on a lower minimum than the one given, which the search's last paths don't include, so it may have missed a lower site.", "The search met a structure in which the atom has gone beneath the surface, or displaced or reacted with its atoms, and which is 0.91 eV lower in r²SCAN+rVV10, 1.42 eV lower in PBEsol and 1.28 eV lower in RPBE. So any barriers are those of a metastable adatom, and the barrier to that structure, which wasn't calculated, may be lower.", "In r²SCAN+rVV10 a path between sites that is lower than the hop leads down into a rearranged structure, on the corrected potential. It wasn't counted as a hop, so the atom may well sink or react before it hops, and no rates are given.", "At the lowest site one of the slab's atoms has moved by 1.1 Å, so the adatom is partly embedded or the surface has buckled under it."]}, "run_times": ["r²SCAN+rVV10 relaxation of a bulk metal in the DFT code (1 atoms): 8 s on 8 vCPUs (AMD EPYC).", "r²SCAN+rVV10 relaxation of a clean slab (64 atoms): 299 s on 16 vCPUs (AMD EPYC).", "search for sites and paths on the learned potential PET-MAD-S v1.6.0 (65 atoms): 745 s on 8 vCPUs (AMD EPYC).", "r²SCAN+rVV10 single points that steer the search in the DFT code, 26 runs (65 atoms): 63 to 550 s each on 16 vCPUs (AMD EPYC, AMD EPYC 9755, Intel Xeon).", "search for sites and paths on the learned potential PET-OMat-S v1.0.0, corrected to the DFT points so far, 22 runs (65 atoms): 244 to 1,433 s each on 8 vCPUs (AMD EPYC, Intel Xeon).", "search for sites and paths on the learned potential PET-OMat-S v1.0.0, corrected to the DFT points so far, 20 runs (65 atoms): 208 to 878 s each on 16 vCPUs (AMD EPYC, Intel Xeon).", "r²SCAN+rVV10 points that settle a minimum, and its search for lower states, in the DFT code, 8 runs (65 atoms): 283 to 2,355 s each on 16 vCPUs (AMD EPYC, Intel Xeon, Intel Xeon 6975P-C).", "r²SCAN+rVV10 points that settle a saddle, and its search for lower states, in the DFT code, 16 runs (65 atoms): 408 to 2,219 s each on 16 vCPUs (AMD EPYC, Intel Xeon, Intel Xeon 6975P-C).", "r²SCAN+rVV10 single point of a clean slab, with the search for lower states, in the DFT code (64 atoms): 298 s on 16 vCPUs (AMD EPYC).", "r²SCAN+rVV10 states of a free atom in the DFT code (1 atoms): 40 s on 8 vCPUs (AMD EPYC).", "PBEsol relaxation of a bulk metal in the DFT code (1 atoms): 7 s on 8 vCPUs (AMD EPYC).", "PBEsol relaxation of a clean slab, 2 runs (64 atoms): 16 to 170 s each on 16 vCPUs (AMD EPYC).", "PBEsol single point of a clean slab, with the search for lower states, in the DFT code (64 atoms): 227 s on 16 vCPUs (AMD EPYC).", "PBEsol states of a free atom in the DFT code (1 atoms): 14 s on 8 vCPUs (AMD EPYC).", "PBEsol points that settle a minimum, and its search for lower states, in the DFT code, 10 runs (65 atoms): 149 to 1,270 s each on 16 vCPUs (AMD EPYC, AMD EPYC 9755, Intel Xeon, Intel Xeon Platinum 8488C).", "PBEsol points that settle a saddle, and its search for lower states, in the DFT code, 10 runs (65 atoms): 201 to 1,154 s each on 16 vCPUs (AMD EPYC, AMD EPYC 9755, Intel Xeon, Intel Xeon 6975P-C).", "PBEsol single points that steer the search in the DFT code, 11 runs (65 atoms): 64 to 229 s each on 16 vCPUs (AMD EPYC, AMD EPYC 9755, Intel Xeon, Intel Xeon 6975P-C, Intel Xeon Platinum 8488C).", "RPBE relaxation of a bulk metal in the DFT code (1 atoms): 6 s on 8 vCPUs (AMD EPYC).", "RPBE relaxation of a clean slab, 2 runs (64 atoms): 19 to 164 s each on 16 vCPUs (AMD EPYC).", "RPBE single point of a clean slab, with the search for lower states, in the DFT code (64 atoms): 226 s on 16 vCPUs (AMD EPYC).", "RPBE states of a free atom in the DFT code (1 atoms): 16 s on 8 vCPUs (AMD EPYC).", "RPBE points that settle a minimum, and its search for lower states, in the DFT code, 7 runs (65 atoms): 316 to 1,192 s each on 16 vCPUs (AMD EPYC 9755, Intel Xeon, Intel Xeon 6975P-C).", "RPBE points that settle a saddle, and its search for lower states, in the DFT code, 8 runs (65 atoms): 353 to 832 s each on 16 vCPUs (AMD EPYC, Intel Xeon).", "RPBE single points that steer the search in the DFT code, 8 runs (65 atoms): 96 to 545 s each on 16 vCPUs (AMD EPYC, AMD EPYC 9755, Intel Xeon, Intel Xeon Platinum 8488C).", "RPBE single points that steer the search in the DFT code, 10 runs (65 atoms): 10 to 23 s each on one H100.", "r²SCAN+rVV10 single points that steer the search in the DFT code, 2 runs (65 atoms): 13 to 15 s each on one H100.", "r²SCAN+rVV10 points that settle a minimum, and its search for lower states, in the DFT code (65 atoms): 64 s on one H100.", "r²SCAN+rVV10 points that settle a saddle, and its search for lower states, in the DFT code (65 atoms): 40 s on one H100.", "PBEsol points that settle a saddle, and its search for lower states, in the DFT code, 5 runs (65 atoms): 29 to 42 s each on one H100.", "PBEsol single points that steer the search in the DFT code, 11 runs (65 atoms): 13 to 23 s each on one H100.", "PBEsol points that settle a minimum, and its search for lower states, in the DFT code, 5 runs (65 atoms): 29 to 52 s each on one H100.", "RPBE points that settle a saddle, and its search for lower states, in the DFT code, 5 runs (65 atoms): 32 to 74 s each on one H100.", "RPBE points that settle a minimum, and its search for lower states, in the DFT code, 4 runs (65 atoms): 34 to 59 s each on one H100."]}